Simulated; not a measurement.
{"formula": "Nb7Co6", "space_group": "R-3m", "property": "a calculation that gave no result", "of": {"calculation": "a slab", "settings": {"faces": 3, "most_electrons": 2100, "hybrid_electrons": 1200, "states": true, "thickness": 12, "hybrid": false}, "face": "(1 0 -1 1)", "cut": "2 of 2"}, "method": {"name": "a slab, for the crystal as relaxed in r²SCAN", "program": "dft"}, "notes": ["The remaining notes are on the crystal's structure and ground state.", "r²SCAN puts the magnetic metals Cr, Fe and Co too low in energy beside many of their compounds, so one that has been made can seem unstable, most of all where that element is among its competing phases.", "r²SCAN can give a metal moments that are too large, or that the real one lacks, and can choose the wrong order."], "caution": "The crystal's structure or ground state is in some doubt; see the notes after the results.", "structure": {"cell": {"a": 4.969, "c": 26.214}, "sites": [["Nb", "3a", 0, 0, 0], ["Nb", "6c", 0, 0, 0.1654], ["Nb", "6c", 0, 0, 0.3464], ["Nb", "6c", 0, 0, 0.4505], ["Co", "18h", 0.1626, 0.8374, 0.7452]], "relaxed_in": "r²SCAN", "starting_structure": "a calculated one from the Materials Project"}, "ground_state": {"method": "r²SCAN", "program": "dft", "energy_above_hull_meV_per_atom": 41, "magnetic_order": "antiferromagnetic"}, "notes_on_the_results": {"notes": ["The slab of (1 0 -1 1) gave no values. A run needed more time or memory than it was given.", "The remaining notes are on the crystal's structure and ground state.", "In its magnetic order, a distortion strains the crystal by up to 1.7% and shifts atoms by up to 0.01 Å, which is averaged out in the structure that is given."]}, "run_times": {"this_calculation": ["The learned potential PET-OMat, first guess at the structure, which DFT may not use (13 atoms): 8 s on 4 vCPUs (AMD EPYC).", "The learned potential PET-OMat, screening and relaxations of candidate slabs, 3 runs (at most 96 atoms): from 65 s (1 face) to 2.8 min (13 faces) on 16 vCPUs (Intel Xeon), summing to 5.4 min.", "r²SCAN relaxation in a fixed cell, 2 runs (spin-polarised, cell with vacuum): 5.2 min (26 atoms, 64 k-points, 5 steps) and 36 min (39 atoms, 32 k-points, 10 steps) on 16 vCPUs (AMD EPYC).", "r²SCAN relaxation in a fixed cell (39 atoms, 32 k-points, spin-polarised, cell with vacuum, 7 steps): 3.8 h on 32 vCPUs (Intel Xeon).", "r²SCAN single point, 6 runs (spin-polarised): from 7.7 min (13 atoms, 1,152 k-points) to 67 min (39 atoms, 72 k-points, cell with vacuum) on 16 vCPUs (AMD EPYC), summing to 2.1 h.", "r²SCAN relaxation in a fixed cell, with its SCF unconverged (39 atoms, 32 k-points, spin-polarised, cell with vacuum): 24 min on 16 vCPUs (AMD EPYC).", "r²SCAN relaxation in a fixed cell, unfinished, 2 runs (78 atoms, 16 k-points, spin-polarised, cell with vacuum): 5.0 to 6.6 h each on 16 vCPUs (AMD EPYC).", "Together these used 357 vCPU-hours."]}}